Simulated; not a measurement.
{"formula": "Ta3Nb2Au2", "space_group": "P-1", "property": "relaxed structure and formation energy", "method": {"name": "r²SCAN", "program": "our DFT code", "known_error": "On alloys and other crystals with few anions or none in our tests, it missed measured formation enthalpies by 0.05 eV per atom and volumes by 1.5% on average. Its competing phases and elements may have used any of our builds. Put on one zero, their energies agreed within 0.13 meV per atom in nine of ten, but about one magnetic run in fifty ended in another state."}, "notes": ["A learned potential took the relaxation's first steps, and DFT finished it. No distortion of lower symmetry was looked for, except any that an order of spins or orbitals brings, so the crystal may be unstable against one.", "The values with spin–orbit coupling rest on a further run, with no atom moved. All the others leave it out. In our tests on six compounds, our DFT code and VASP differed by 0.01 eV per atom on average in the coupling's effect on the formation energy.", "The hull is built from a list of measured and predicted phases of these elements, in the same method. Most of those were relaxed by a learned potential and then loosely by DFT, which in a few left the potential's cell as it was.", "In our tests the cohesive energies of 22 transition metals missed by 0.4 eV per atom on average, and a compound carries its elements' errors in proportion.", "The states at the Fermi level are averaged over about 0.1 eV.", "A label such as Ta1 counts that element's sites, in the structure's order.", "The formation energy is relative to bcc Ta, bcc Nb and fcc Au.", "Our list of phases has no other structure of this formula, so none was compared."], "structure": {"cell": {"a": 2.786, "b": 7.127, "c": 7.262, "alpha": 118.64, "beta": 93.51, "gamma": 98.9}, "sites": [["Ta", "1a", 0, 0, 0], ["Ta", "2i", 0.2691, 0.7284, 0.149], ["Nb", "2i", 0.1439, 0.8528, 0.5739], ["Au", "2i", 0.4709, 0.5684, 0.7231]], "relaxed_in": "r²SCAN", "before_relaxation": {"source": "a calculated one from the Alexandria database", "space_group": "P-1", "cell": {"a": 2.808, "b": 7.178, "c": 7.288, "alpha": 118.45, "beta": 93.77, "gamma": 98.97}, "sites": [["Ta", "1a", 0, 0, 0], ["Ta", "2i", 0.2673, 0.7292, 0.1488], ["Nb", "2i", 0.1449, 0.8543, 0.5741], ["Au", "2i", 0.4741, 0.5677, 0.7229]]}}, "values": {"formation_energy_eV_per_atom": -0.044, "energy_above_hull_meV_per_atom": 96, "cohesive_energy_eV_per_atom": 6.27, "band_gap_eV": 0.0, "states_at_fermi_level_per_eV_per_atom": 0.75, "unenhanced_sommerfeld_coefficient_mJ_per_K2_per_mol_of_atoms": 1.78, "density_g_per_cm3": 15.09, "volume_Å3_per_atom": 17.64, "magnetic_order": "none", "formation_energy_with_spin_orbit_eV_per_atom": -0.065, "band_gap_with_spin_orbit_eV": 0.0, "states_at_fermi_level_with_spin_orbit_per_eV_per_atom": 0.76, "dimensions_of_bonding": 3, "is_polar": false, "nearest_neighbours_Å": {"Au–Au": 2.79, "Nb–Nb": 2.79, "Ta–Ta": 2.79}, "neighbours": {"Ta1": "6 Ta (2 at 2.79, 2 at 2.80 and 2 at 3.18 Å), 4 Au (2 at 2.83 and 2 at 3.30 Å) and 4 Nb (2 at 2.83 and 2 at 3.40 Å)", "Ta2": "6 Ta at 2.79 to 3.44 Å, 4 Nb at 2.82 to 3.47 Å and 4 Au (2 at 2.85 to 2.87 and 2 at 3.22 to 3.29 Å)", "Nb": "4 Nb (2 at 2.79, 1 at 2.96 and 1 at 3.26 Å), 6 Ta at 2.82 to 3.47 Å and 4 Au at 2.89 to 3.16 Å", "Au": "3 Au (2 at 2.79 and 1 at 2.93 Å), 6 Ta (3 at 2.83 to 2.87 and 3 at 3.22 to 3.30 Å) and 4 Nb at 2.89 to 3.16 Å"}, "lowest_mixture_of_other_formulas": [{"formula": "Ta2NbAu2", "space_group": "I4/mmm", "share_of_atoms": 0.542, "formation_energy_eV_per_atom": -0.18, "structure_is_from": "OQMD"}, {"formula": "TaNb12Au3", "space_group": "Pmmm", "share_of_atoms": 0.236, "formation_energy_eV_per_atom": -0.121, "structure_is_by_analogy": true}, {"formula": "Ta8Au", "space_group": "I4/mmm", "share_of_atoms": 0.222, "formation_energy_eV_per_atom": -0.062, "structure_is_from": "Alexandria"}], "energy_above_that_mixture_meV_per_atom": 96}, "notes_on_the_results": {"notes": ["No lower state came from starting with parallel or opposed spins."]}, "run_times": {"relaxation_and_ground_state": ["The learned potential PET-MAD, first guess at the structure, which DFT may not use (7 atoms): 11 s on 4 vCPUs (AMD EPYC).", "Our DFT code, r²SCAN single point, 5 runs (7 atoms): from 19 s (280 k-points, light settings) to 25 s (336 k-points, light settings) on 4 vCPUs (Intel Xeon), summing to 1.9 min.", "Our DFT code, r²SCAN single point, 10 runs: from 12 s (7 atoms, 280 k-points, spin-polarised, light settings) to 48 s (14 atoms, 150 k-points, spin-polarised, light settings) on 16 vCPUs, summing to 4.0 min.", "Our DFT code, r²SCAN relaxation, 2 runs (7 atoms, 7 steps): 13 s (325 k-points) and 30 s (756 k-points) on 16 vCPUs (AMD EPYC).", "Our DFT code, r²SCAN single point with band energies (7 atoms, 400 k-points, bands at 898 k-points): 17 s on 16 vCPUs (AMD EPYC).", "Our DFT code, r²SCAN single point with density of states (7 atoms, 176 k-points, 1,408-point k-mesh for the density of states): 19 s on 16 vCPUs (Intel Xeon).", "Our DFT code, r²SCAN+SOC single point with density of states (7 atoms, 176 k-points, 1,408-point k-mesh for the density of states): 72 s on 16 vCPUs (Intel Xeon).", "Together these used 1.9 vCPU-hours."]}}